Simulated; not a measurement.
{"formula": "Bi2CuO4", "space_group": "P4/ncc", "property": "barrier to an ion's migration", "of": {"ion": "Cu", "charge": 2, "mechanism": "vacancy", "path": "the easiest"}, "method": {"name": "HSE06 in a supercell, on paths from nudged elastic bands in the learned potential PET-OMat", "program": "The DFT code, with UPET 0.3.1 and ASE 3.30 for the paths", "known_error": "In our tests on 21 barriers of charged defects in insulators, nearly all of them vacancies, HSE06 missed the measured one by 0.16 eV on average and was too low in 17, where r²SCAN missed by 0.13 eV; none of those tests was on a magnet."}, "notes": ["The barrier is the least energy, above the lowest form of one isolated vacancy, at which the hops that were found join into an endless path. The energy to make the vacancy, its binding to other defects, and zero-point motion are left out.", "The potential's own figures and the size corrections come from structures that the learned potential PET-OMat relaxed and DFT didn't. The potential was trained on PBE, and has no notion of charge.", "Each energy has its own size correction, for the strain between the defect and its periodic copies, which the potential finds in a cell of 224 atoms. By a sum over point charges, the charge's interaction with its copies makes the barrier too high by about 0.5 eV divided by the static permittivity, which wasn't calculated.", "HSE06 samples the supercell's whole zone with one special k-point.", "The search follows a limited number of forms and hops, and can miss a lower path.", "Fixed settings of the search for hops, unless a run says otherwise: BFGS relaxes the defect's forms to 0.015 eV/Å or for 150 steps, whichever comes first. Each hop is first relaxed halfway along, in up to 5 of the roomiest ways past the atoms in between. Only hops that may bear on a barrier, and a few more, get a band, by one of those ways. Another way gets one only if its middle lies below that band's top, so a lower way can be missed. A band starts with 5 to 9 images between its ends, and has springs of 1 eV/Å² and the improved tangent. FIRE moves it to 0.3 eV/Å or for 25 steps, and then, with its top image climbing and looser limits for the others, to 0.04 eV/Å or for 80 steps. A band that passes a resting place is split there. A top image that hasn't settled is then moved on its own, by BFGS. A hop is given up if its ends relax to other places, if over 0.12 eV/Å is left on its top image, or if an atom jumps over 2.2 Å between images. In a larger cell BFGS relaxes each form and saddle to 0.01 eV/Å or for 110 steps, with a saddle kept from moving along its unstable mode, or along its band if none is found. It counts as lost there if its fastest atom's distance to one of its 4 nearest neighbours changes by over 0.3 Å. Any band still running 120 minutes into the search is stopped, and so is any relaxation at 180 minutes.", "Fixed settings of the denser bands in PET-OMat: up to 12 hops that still have no saddle, and may decide the easiest path or the barrier that was asked for, get such bands from two starts, and keep the lower. Those have 7 to 35 images between their ends, whatever number the run has set, and springs of 5 eV/Å². FIRE moves them whole for up to 250 steps, and only then do their top images climb, by BFGS. They are given up 220 minutes into the search, and in this potential the search's other two limits on time are 180 minutes longer than usual.", "Fixed settings of DFT's correction of a hop: it takes up to 10 quasi-Newton steps, which start from the potential's force constants and move no atom over 0.2 Å. They end once the next is predicted to change the energy by under 0.02 eV, or 0.06 after the last that is allowed, and that change is added. A saddle whose first forces reach 0.15 eV/Å (rms) is also tested by a step off it, if any step is left. HSE06 takes its own such steps after the semilocal functional's, from that one's geometry and force constants wherever it has settled the cell.", "The values leave out spin–orbit coupling.", "The remaining notes are on the crystal's structure and ground state.", "r²SCAN can choose the wrong magnetic order, or give one to a crystal that really has none."], "caution": "Some of these results are doubtful; see the notes after them.", "structure": {"origin_choice": 2, "cell": {"a": 8.497, "c": 5.849}, "sites": [["Bi", "8f", 0.0815, 0.9185, 0.25], ["Cu", "4c", 0.25, 0.25, 0.0772], ["O", "16g", 0.0488, 0.1439, 0.0895]], "relaxed_in": "r²SCAN", "starting_structure": "a measured one from the Crystallography Open Database"}, "values": {"barrier_eV": 1.67, "path_crosses_the_crystal": "along c", "hops_calculated_in_DFT": [{"between": "two Cu sites", "length_Å": 2.92, "direction": "along c", "saddle_above_the_lowest_form_eV": 1.67}], "neighbours_of_the_moving_ion": {"at_the_limiting_saddle": "3 O at 1.92 to 2.13 Å", "nearest_other_atom_there": "O at 2.45 Å", "nearest_O_there_had_they_not_moved": "1.79 to 2.49 Å", "nearest_O_when_it_is_on_its_lattice_site": "4 at 1.93 Å"}, "size_correction_in_the_barrier_eV": 0.02, "by_the_learned_potential_alone": {"barrier_eV": 1.55, "energies_along_the_limiting_hop_without_size_correction_eV": [0.0, 0.02, 0.15, 0.46, 0.93, 1.37, 1.53, 1.5, 1.46, 1.48, 1.49, 1.45, 1.18, 0.73, 0.33, 0.11, 0.01, 0.0], "limiting_hop_bows_by_Å": 0.6}}, "ground_state": {"method": "r²SCAN", "program": "dft", "energy_above_hull_meV_per_atom": 0, "magnetic_order": "antiferromagnetic"}, "notes_on_the_results": {"notes": ["The supercell has 56 atoms and repeats every 10.3 Å, with the crystal's lattice held. The vacancy is made by removing Cu²⁺, against a uniform background charge, so no polaron goes with it. The lattice is r²SCAN's, and HSE06's own could give another barrier. The potential has no notion of charge, so its own energies may be those of another charge.", "For comparison, r²SCAN by the DFT code puts the limiting saddle 1.69 eV above the same form of the vacancy, with the same correction for the cell's size, where HSE06 has 1.67.", "The supercell's net moment is 1.0 μB with the vacancy at rest, and 1.0 at the saddle, where the moving Cu has 0.7. Each was started from one pattern of spins, and other states of the spins or orbitals, which weren't searched, could shift the barrier. Hops that differ only in the spins of their two sites count as one, so another of them may be lower.", "On the vacancy as r²SCAN had relaxed it, HSE06 found forces of 0.32 eV/Å (rms), and took 3 steps, which moved atoms by up to 0.03 Å. On the saddle as r²SCAN had relaxed it, HSE06 found forces of 0.28 eV/Å (rms), and took 3 steps, which moved atoms by up to 0.03 Å.", "Of 2 candidate hops, the potential has a finished band for each. With no correction for the cell's size, it has the limiting hop's top at 1.53 eV. The lowest hop that this calculation left to the potential is one of 6.08 Å, with its top at 2.87 eV by a path that bows 2.4 Å.", "HSE06's barrier was sought only for the easiest path. In the semilocal functional, the easiest path takes 1.69 eV, and joining hops into one network in all three directions takes 3.34 eV, by a calculation that rests partly on structures which only the potential relaxed. The search tries no hop longer than 6.3 Å, and the 3.34 eV hop is nearly that long, so it may have missed a lower path. As the potential relaxes it, the path of the 3.34 eV hop bows 2.4 Å, so there may be other ways between its ends, which weren't followed.", "For such a defect a potential can be much farther from DFT than for a simple ion in a salt. To the potential this lattice is squeezed, with a mean pressure of 1.3 GPa, which can shift its own values. PET-OMat takes no spins as input, and learned mostly from parallel ones.", "In the supercell the potential has 1.53 eV for the saddle that limits its own easiest path, and on the same structures, with no atom moved, a second potential, MACE-MPA-0, has 1.45 eV.", "The remaining notes are on the crystal's structure and ground state.", "Without a U, the gap in r²SCAN of a compound with moments on an open d shell can be several times too narrow."]}, "run_times": {"this_property": ["PBEsol+U single point, 2 runs (28 atoms, 8 k-points, spin-polarised): 13 to 16 s each on 4 vCPUs.", "PBEsol+U search for the lowest filling of the orbitals (28 atoms, 8 k-points, spin-polarised, light settings): 23 s on 4 vCPUs (AMD EPYC).", "HSE06 single point, 11 runs (spin-polarised): from 63 s (28 atoms, 4 k-points) to 2.6 min (55 atoms, 1 k-point, charged cell) on 16 vCPUs (Intel Xeon), summing to 19 min.", "r²SCAN single point, 14 runs (spin-polarised): from 41 s (28 atoms, 4 k-points) to 2.3 min (55 atoms, 1 k-point, charged cell) on 4 vCPUs (Intel Xeon), summing to 15 min.", "The learned potential PET-OMat, relaxations and nudged elastic bands for a vacancy's hops, then single points of the smaller cell in MACE-MPA-0 (55 atoms, at least 2 paths, minima and saddles relaxed again with 223 atoms): 7.0 min on 16 vCPUs (AMD EPYC).", "The learned potential PET-OMat, finite-difference Hessian to precondition DFT's steps, 2 runs (55 atoms): 38 to 39 s each on 4 vCPUs (AMD EPYC).", "Together these used 8.0 vCPU-hours."]}}